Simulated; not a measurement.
{"formula": "NiRh2Ir", "space_group": "C2/m", "property": "altermagnetism and spin splitting", "method": {"name": "r²SCAN", "program": "dft", "known_error": "Its classing of a given order agreed with a second analysis for all 137 antiferromagnets in our tests, so it is as sure as the calculated order and structure."}, "notes": ["The values leave out spin–orbit coupling.", "The remaining notes are on the crystal's structure and ground state.", "r²SCAN can give a metal moments that are too large, or that the real one lacks, and can choose the wrong order."], "values": {"is_altermagnet": false, "largest_spin_moment_within_a_sphere_μB": 0.65}, "structure": {"cell": {"a": 8.788, "b": 2.682, "c": 4.537, "beta": 100.33}, "sites": [["Ni", "2a", 0, 0, 0], ["Rh", "4i", 0.2504, 0, 0.7522], ["Ir", "2d", 0, 0.5, 0.5]], "relaxed_in": "r²SCAN", "starting_structure": "a calculated one from the Alexandria database"}, "ground_state": {"method": "r²SCAN", "program": "dft", "energy_above_hull_meV_per_atom": 30, "magnetic_order": "antiferromagnetic"}, "notes_on_the_results": {"notes": ["In the calculated order, spins are opposed in all of the Ni–Ni pairs at 2.68 Å. The real crystal's pattern can be another.", "It isn't an altermagnet, since a translation takes one spin's atoms to the other's, which makes the two spins' bands the same at every k-point. None of the orders that were searched is one."]}}